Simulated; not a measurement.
{"formula": "Hf6Co5Ru", "space_group": "Immm", "property": "magnetic ground state among collinear orders", "method": {"name": "r²SCAN", "program": "dft", "known_error": "On metals of V to Ni other than oxides and halides in our tests, it told rightly whether a magnet has a net moment or is an antiferromagnet in 82 of 96, made strong magnets' net moments 14% too large on average, and gave moments to 13 of 22 that have no magnetic order. Its competing phases and elements may have used any of our builds. Put on one zero, their energies agreed within 0.13 meV per atom in nine of ten, but about one magnetic run in fifty ended in another state."}, "notes": ["The moments are spins alone, and a site's is that within a sphere whose radius is about 0.4 of its atom's shortest bond.", "A label such as Hf1 counts that element's sites, in the structure's order.", "The values with spin–orbit coupling rest on a further run, with no atom moved and the spins started along c. All the others leave it out.", "The polarisation is averaged over about 0.1 eV.", "Moments that are too large can reverse the polarisation's sign, as they do in iron.", "r²SCAN puts the magnetic metals Cr, Fe and Co too low in energy beside many of their compounds, so one that has been made can seem unstable, most of all where that element is among its competing phases.", "In our tests r²SCAN made most magnetic metals' net moments too large, a few by over half. A weak moment can be several times too large, and even a large one may not be real."], "caution": "Some of these results are doubtful; see the notes after them.", "structure": {"cell": {"a": 4.501, "b": 6.355, "c": 13.52}, "sites": [["Hf", "4g", 0, 0.2475, 0], ["Hf", "8l", 0, 0.2511, 0.3323], ["Co", "2b", 0, 0.5, 0.5], ["Co", "4i", 0, 0, 0.1661], ["Co", "4j", 0.5, 0, 0.3338], ["Ru", "2c", 0.5, 0.5, 0]], "relaxed_in": "r²SCAN", "starting_structure": "a calculated one from the Alexandria database"}, "values": {"magnetic_order": "ferromagnetic", "kind_of_order_is_decided_in_this_method": true, "net_moment_μB_per_formula_unit": 5.05, "magnetisation_T": 0.3, "site_moments_μB": {"Hf1": -0.14, "Hf2": -0.16, "Co1": 1.42, "Co2": 1.45, "Co3": 1.43, "Ru": 0.26}, "spin_polarisation_at_fermi_level_percent": 65, "with_spin_orbit": {"sizes_of_spin_moments_μB": {"Hf": 0.16, "Co": 1.43, "Ru": 0.26}, "net_spin_moment_μB_per_formula_unit": 4.93}, "without_it_on_the_same_k_points": {"sizes_of_spin_moments_μB": {"Hf": 0.16, "Co": 1.43, "Ru": 0.26}, "net_spin_moment_μB_per_formula_unit": 4.93}, "list_of_orders": [{"order": "parallel spins", "energy_meV_per_magnetic_atom": 0}, {"order": "spins opposed in 1/4 of the Co1–Co2 pairs at 3.18 Å, 1/8 of the Co2–Co3 pairs at 3.19 Å and half of the Co1–Co3 pairs at 4.51 Å", "energy_meV_per_magnetic_atom": 48}, {"order": "spins opposed in all of the Co1–Co2 pairs at 3.18 Å, none of the Co2–Co3 pairs at 3.19 Å and all of the Co1–Co3 pairs at 4.51 Å", "energy_meV_per_magnetic_atom": 64}]}, "ground_state": {"method": "r²SCAN", "program": "dft", "energy_above_hull_meV_per_atom": 15}, "notes_on_the_results": {"notes": ["By their coarse meshes of k-points, the list's energies can be several meV off.", "This is the lowest state found from 24 collinear starts. The list's distances and energies, per Co, are from rougher runs with fewer k-points, on the structure relaxed from parallel spins. With the two compared states relaxed and with the full k-points, the best other state of short period (spins opposed in all of the Co1–Co2 pairs at 3.18 Å, none of Co2–Co3 at 3.19 Å and all of Co1–Co3 at 4.51 Å) lies 61 meV per Co higher. An order that turns over less often, as with two layers up and two down, or unevenly, as with one spin in four, lies closer to parallel spins, at +42 meV per Co with the full k-points, but isn't counted as the best other state. The list leaves out further states, from +68 up."]}}